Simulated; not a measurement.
{"formula": "Sr2Al7Sn", "space_group": "P-4m2", "property": "orbital make-up of the electronic states", "method": {"name": "r²SCAN, with Löwdin's projections of the states", "program": "our DFT code", "known_error": "In our tests on 61 crystals, our DFT code and VASP agreed within 0.05 eV on a centre and 1 point on a share nine times in ten, but another choice of orbitals often changes a share by 10 to 60% of itself, and typically moves a centre by 0.1 eV, or by 0.3 for an early metal's d and 0.7 for a metal's p."}, "notes": ["Our DFT code projects the states on free atoms' orbitals, made orthogonal by Löwdin's method, and our own script averages over energy, so counts and shares are approximate.", "A shell's centre is the mean energy of the middle 80% of its filled states, over all its element's atoms, and its marks are the means around their 10% and 90% points. Its count includes its share of the bonds, so a formally empty shell has one too.", "Energies are from the Fermi level, and states are counted down to −17 eV. A shell may have gaps between its marks, so its centre is a mean and needn't be a level. Weight in a distant band can pull a mark far out, and the centre too.", "Densities of states are of both spins, and are converged to about 5%, except beside narrow peaks and in dips. Those at the Fermi level are averaged over about 0.1 eV, so beside a steep edge they take in its tail.", "The rest of the states lies in shells that aren't named, such as most elements' outer s, or in no orbital, as between the atoms. Most metals' empty p shells aren't projected on, so their neighbours' counts and shares take in part of that weight.", "The empty d shell of Sr is projected on for the shares, and not for the counts.", "The d shell of Sr is wide enough to take in part of the neighbours' states, so its weight at the Fermi level can be too high.", "These states are calculated without spin–orbit coupling, which would split Sn 5p."], "values": {"filled_shells": {"Al 3p": {"electrons_per_atom": 2.4, "centre_eV": -3.24, "lower_mark_eV": -7.3, "upper_mark_eV": -0.9}, "Sn 5s": {"electrons_per_atom": 1.3, "centre_eV": -7.84, "lower_mark_eV": -10.3, "upper_mark_eV": -2.0}, "Sn 5p": {"electrons_per_atom": 2.8, "centre_eV": -3.81, "lower_mark_eV": -7.2, "upper_mark_eV": -1.2}}, "states_at_the_fermi_level_per_eV_per_atom": 0.24, "mean_states_per_eV_per_atom_in_ranges_from_the_fermi_level": {"−1.5 to 0 eV": 0.31, "−0.3 to 0 eV": 0.23, "0 to 0.3 eV": 0.26, "0 to 1.5 eV": 0.49}, "shares_at_the_fermi_level_percent": {"Al 3p": 54, "Sr 4d": 15, "Sn 5p": 7, "Sn 5s": 4, "the rest": 21}, "states_at_the_fermi_level_per_eV_per_atom_of_its_element": {"Sr 4d": 0.18, "Al 3p": 0.19, "Sn 5s": 0.089, "Sn 5p": 0.17}}, "structure": {"cell": {"a": 4.597, "c": 11.046}, "sites": [["Sr", "2g", 0, 0.5, 0.2439], ["Al", "1a", 0, 0, 0], ["Al", "1b", 0.5, 0.5, 0], ["Al", "1c", 0.5, 0.5, 0.5], ["Al", "2g", 0, 0.5, 0.6368], ["Al", "2g", 0, 0.5, 0.8719], ["Sn", "1d", 0, 0, 0.5]], "relaxed_in": "r²SCAN", "starting_structure": "a calculated one from the Alexandria database"}, "ground_state": {"method": "r²SCAN", "program": "our DFT code", "energy_above_hull_meV_per_atom": 51, "magnetic_order": "none"}, "notes_on_the_results": {"notes": ["Within 1.5 eV of the Fermi level the density of states, per eV and atom and averaged over about 0.1 eV, is highest (0.71) at the upper end of that range. Within 1.5 eV of the Fermi level it is lowest (0.20) at −0.55 eV."]}, "run_times": {"this_property": ["Our DFT code, r²SCAN single point with density of states, 2 runs (10 atoms, 256 k-points, 1,176-point k-mesh for the density of states): 20 to 21 s each on 16 vCPUs (AMD EPYC).", "Of these, the runs added for the analysis of the shells (methods run: r²SCAN) used 5.6 vCPU-minutes.", "Of these, the runs added for the analysis of the Fermi level (methods run: r²SCAN) used 5.3 vCPU-minutes.", "A calculation may also rest on runs that weren't added for it."]}}